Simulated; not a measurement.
{"formula": "HoAl3Cl12", "space_group": "P3_112", "property": "refractive index and optical absorption", "method": {"name": "r²SCAN+rVV10 by independent particles, moved to HSE06's gap, without excitons, local fields, phonons or spin–orbit coupling", "program": "our DFT code", "known_error": "We have no test with 4f electrons held in the core, and in our tests on 54 other crystals with direct gaps over 1.2 eV, it missed the refractive index measured below the gap by 3% on average."}, "notes": ["The onsets rest on HSE06's gap, which is too narrow in such halides, and leave out excitons, which lower a real edge and so take back part of that error. In our tests on five, that gap lay from 1.5 eV under the measured edge of absorption to 0.3 above it.", "The remaining notes are on the crystal's structure and ground state.", "Ho is calculated as trivalent, with its 4f electrons held in the core, so their moment and levels are left out. Its PAW file is pslibrary's, regenerated with an added f projector that was set by agreement with VASP.", "The gap in r²SCAN+rVV10 is usually too narrow, but the 4f levels that are left out, above all Pr's and Tb's, can really lie inside a wide gap, and make the real one narrower still."], "values": {"refractive_index_at_long_wavelengths": 1.63, "electronic_permittivity": 2.66, "refractive_index_at_589_nm": 1.65, "refractive_index_at_589_nm_by_polarisation": {"across c": 1.65, "along c": 1.64}, "birefringence_at_long_wavelengths": 0.009, "birefringence_at_589_nm": 0.01, "abbe_number": 48, "onset_of_direct_absorption_at_1_per_μm_eV": 5.81, "onset_above_band_gap_eV": 0.05, "onset_of_direct_absorption_at_10_per_μm_eV": 7.29, "direct_absorption_at_589_nm_per_μm": 0, "efficiency_of_an_ideal_solar_cell_0.5_μm_thick_by_direct_absorption_percent": 0.0}, "structure": {"cell": {"a": 10.323, "c": 15.286}, "sites": [["Ho", "3a", 0.1686, 0.8314, "1/3"], ["Al", "3b", 0.9291, 0.0709, "5/6"], ["Al", "6c", 0.0308, 0.4443, 0.2655], ["Cl", "6c", 0.0086, 0.1753, 0.5149], ["Cl", "6c", 0.0207, 0.4762, 0.6087], ["Cl", "6c", 0.1595, 0.3412, 0.2849], ["Cl", "6c", 0.1621, 0.5019, 0.8038], ["Cl", "6c", 0.2786, 0.1288, 0.3847], ["Cl", "6c", 0.5011, 0.1805, 0.8751]], "relaxed_in": "r²SCAN+rVV10", "starting_structure": "a calculated one from the Materials Project"}, "ground_state": {"method": "r²SCAN+rVV10", "program": "our DFT code", "energy_above_hull_meV_per_atom": 37, "magnetic_order_without_4f_moments": "none"}, "notes_on_the_results": {"notes": ["Every transition is moved up by 0.98 eV, which makes the least direct gap 5.76 eV, as in HSE06. That is also its band gap.", "The transition across r²SCAN+rVV10's least direct gap, at Γ, is forbidden or nearly so: its Kane energy 2|p|²/m is under 0.01 eV. The first transition at that point whose mean Kane energy is 1 eV or more lies 1.59 eV higher.", "The polarisations' onsets lie close together: their spread, from where one reaches 1 per μm to where all do, is 0.01 eV.", "Up to 13 eV, the mean ε₂, smoothed by 0.1 eV, has a peak of 4.2 at 11.4 eV.", "Local fields would lower the index and the absorption most for light polarised perpendicular to its chains. The 4f electrons of Ho are held in the core, so every transition from or to them is missing, and the real crystal can absorb light below these onsets."]}, "run_times": {"this_property": ["Our DFT code, HSE06 single point with band energies (48 atoms, 3 k-points, bands at 3 k-points): 3.9 min on 32 vCPUs (AMD EPYC).", "Our DFT code, r²SCAN+rVV10 single point with independent-particle optics (48 atoms, 18 k-points, 418 bands, k·p interpolation between the k-points): 82 s on 16 vCPUs (AMD EPYC).", "Our DFT code, r²SCAN+rVV10 single point with independent-particle optics (48 atoms, 18 k-points, 1 k-point for the optics, 150 empty bands): 83 s on 16 vCPUs (AMD EPYC).", "Together these used 2.8 vCPU-hours."]}}